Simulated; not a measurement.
{"title": "NH₃(g) → NH₂* + H*, at two bonded surface atoms (bare Al and bare As) on AlAs(110)", "sort": "dissociative adsorption", "process": "epitaxy on AlAs from the vapour, or its doping, pretreatment or contamination", "equation": "NH₃(g) → NH₂* + H*", "surface": "AlAs(110): unreconstructed, and the face of cleavage rather than the usual one of growth. It is clean. The site is two bonded surface atoms (Al and As), which are bare. In the equation, * marks a group on the surface.", "molecules": ["ammonia"], "series": [{"series": "dissociative adsorption, as the reaction changes (crystal: AlAs; face: (110); cover of the other sites: none; at two bonded surface atoms (bare Al and bare As))", "what_changes": "the reaction", "here": "NH₃(g) → NH₂* + H*"}, {"series": "dissociative adsorption, as the crystal changes (reaction: NH₃(g) → NH₂* + H*; face: (110); cover of the other sites: none; site: two bonded surface atoms)", "what_changes": "the crystal", "here": "AlAs, at two bonded surface atoms (bare Al and bare As)"}], "method": {"slab": "The slab has 5 atomic layers, and was built at the bulk's r²SCAN+rVV10 lattice constants. Its lowest layer is held, as is the underside's ending of H. The top's reconstruction and cover were chosen, and weren't tested against others. For this record DFT relaxed all but the 24 held atoms of the slab's 72 (Al₃₀As₃₀H₁₂), in a periodic cell of 12.02 by 11.33 Å at 90° (1.36 nm²) that is 25 Å high. Any DFT that went into making the slab beforehand, as for its lattice constants, was done in our DFT code, another plane-wave PAW code.", "dft": "Plane-wave PAW DFT in VASP 6.6.1, with a cutoff of 500 eV, a 2×2 mesh of k-points shifted from Γ by 0.5 and 0.5 of a step, Gaussian smearing of 0.02 eV and a dipole correction. Each gas is one molecule in a box, at the same cutoff. The PAW datasets are VASP's Al, As_d, H_GW and N_GW_new, whose projectors are applied in real space on slabs. Structures were converged on r²SCAN+rVV10's own forces, to 0.03 eV/Å unless a doubt says otherwise, by our optimiser, in which a learned potential only chooses the next point. Each energy is then a single point from a fresh start, with its total moment held at a whole number. Where a closed shell on a slab had orbitals that polarise easily, or a narrow gap, a start with opposed moments was tried too, and a triplet if that won, if the gap was narrow or, in r²SCAN+rVV10, if one atom had filled and empty levels close together. A molecule with a small gap was tried at other total moments. Other methods began from r²SCAN+rVV10's moments, and on a slab kept an open shell's total. The lowest state is given, and that search can miss a lower one. The values in HSE06-D3(BJ), rev-vdW-DF2 and RPBE are such single points on r²SCAN+rVV10's structures, and not those methods' own minima or saddles. RPBE has no dispersion term, so can put a state that dispersion binds, as it does a large adsorbed molecule, far too high. The values on a finer k-mesh are single points on the same structures. Short launches in RPBE start each run, seed its spins, and print the charges of r²SCAN+rVV10's orbitals, which they then hold still. Their energies and forces, of which VASP can warn, aren't used.", "search": "Paths were searched with the potential PET-MAD (PET-MAD-S 1.6, learned from r²SCAN without spin), with D3(BJ) added. From 2 choices of reacting atoms it relaxed 97 poses with the bonds half made, tried to climb from 16 of them to saddles, and drove the bonds from 10 other starts, and found 13 paths, repeats included. The choices were of these sorts: NH₂ goes to the Al atom and H to the As atom; NH₂ goes to the As atom and H to the Al atom. One of the lowest paths was then tried in DFT. Each saddle has a negative curvature in DFT, and was followed down on both sides. A lower path, or another reaction altogether, may exist. Any barrier between the gas and the path's start wasn't searched for in DFT.", "zero_point_terms": "They are harmonic, from the vibrations of 10 atoms at and around the reacting bonds, with all the others held. Each is for r²SCAN+rVV10's own states, and needn't suit a method whose value is between others. DFT's are from central differences of 0.03 Å, which soften the turning of an X–H, so that a free H₂'s or HF's reads up to about 200i cm⁻¹. "}, "known_errors": ["This sort of step missed our check against measurements. Against 3 measured activation energies of hydrides' and HCl's sticking on Si(001) and Ge(001), with zero-point terms added and the lowest of our mechanisms for each, r²SCAN+rVV10 was off by 0.33 eV on average (98% of their mean size), and too low in each. On the same structures the error was 0.26 eV (77%) in HSE06-D3(BJ), 0.21 eV (62%) in rev-vdW-DF2, 0.19 eV (57%) in RPBE. An apparent activation energy of sticking is only a rough measure of the saddle's energy from the gas. These checks, and any counts of repeated searches, are from calculations in our DFT code, another code. On our DFT code's structures for 81 cases, VASP's barriers and energies differed from that code's by a mean 0.016 eV in r²SCAN+rVV10 (1.4% of their mean size), by 0.009 eV or less in HSE06-D3(BJ) and RPBE (under 1%), and by 0.031 eV in rev-vdW-DF2 (3%). In the 38 quickest of 64 cases that were repeated whole, r²SCAN+rVV10's values differed by a median 0.013 eV (1%). But three of those searches ended with another path or site, and had values up to fourfold, or 1.5 eV, apart.", "In 94 random steps of this kind, a second search with two to four times the tries found a path more than 0.1 eV lower, or one with no barrier, in 6, where barriers averaged 1.0 eV. Six slower ones hadn't ended, and neither search can find a mechanism that wasn't among its routes.", "In our DFT code, a finer k-mesh moved barriers and reaction energies by under 0.01 eV on average (under 1%), and by 0.17 eV at most.", "Energies are electronic ones, extrapolated to no smearing, with no zero-point, thermal or entropy terms and no spin–orbit coupling. They hold for this slab and coverage, and the slab's size wasn't varied for this case."], "reacting_bonds": {"site_and_mechanism": "NH₂ goes to the Al atom and H to the As atom", "bonds_to_form": ["N73–Al8", "H74–As4"], "bonds_to_break": ["N73–H74"]}, "outcome": "One saddle was found on the path.", "values": [{"quantity": "barrier", "definition": "The energy of the saddle less that of the path's start.", "eV": {"r²SCAN+rVV10": 1.9, "HSE06-D3(BJ)": 2.0, "rev-vdW-DF2": 1.78, "RPBE": 1.78, "r²SCAN+rVV10 on a finer k-mesh": 1.89}, "agreement": "The slab's 3 methods with dispersion span 0.22 eV, or 12% of r²SCAN+rVV10's value.", "zero_point_term_to_add_eV": {"r²SCAN+rVV10": -0.23}}, {"quantity": "saddle's energy from the gas", "definition": "The energy of the saddle less that of the reactants apart. It's negative where the saddle lies below the gas's level.", "eV": {"r²SCAN+rVV10": 0.1, "HSE06-D3(BJ)": 0.21, "rev-vdW-DF2": 0.17, "RPBE": 0.62, "r²SCAN+rVV10 on a finer k-mesh": 0.09}, "agreement": "The slab's 3 methods with dispersion agree on the sign, and span 0.11 eV. RPBE, without dispersion, has the same sign as r²SCAN+rVV10.", "zero_point_term_to_add_eV": {"r²SCAN+rVV10": -0.1}}, {"quantity": "reverse barrier", "definition": "The energy of the saddle less that of the path's end.", "eV": {"r²SCAN+rVV10": 0.49, "HSE06-D3(BJ)": 0.56, "rev-vdW-DF2": 0.48, "RPBE": 0.47, "r²SCAN+rVV10 on a finer k-mesh": 0.49}, "agreement": "The slab's 3 methods with dispersion span 0.08 eV, or 16% of r²SCAN+rVV10's value.", "zero_point_term_to_add_eV": {"r²SCAN+rVV10": -0.03}}, {"quantity": "adsorption energy", "definition": "The energy of the path's start less that of the reactants apart. It's negative where the gas binds, before it reacts. Only places near the reacting sites were searched.", "eV": {"r²SCAN+rVV10": -1.8, "HSE06-D3(BJ)": -1.79, "rev-vdW-DF2": -1.61, "RPBE": -1.16, "r²SCAN+rVV10 on a finer k-mesh": -1.8}, "agreement": "The slab's 3 methods with dispersion agree on the sign, and span 0.19 eV, or 11% of r²SCAN+rVV10's value. RPBE, without dispersion, has the same sign as r²SCAN+rVV10.", "zero_point_term_to_add_eV": {"r²SCAN+rVV10": 0.13}}, {"quantity": "reaction energy", "definition": "The energy of the path's end less that of the reactants apart. It's negative where the step releases energy. The product is the minimum in which this path ends, and may not be the lowest.", "eV": {"r²SCAN+rVV10": -0.39, "HSE06-D3(BJ)": -0.34, "rev-vdW-DF2": -0.31, "RPBE": 0.16, "r²SCAN+rVV10 on a finer k-mesh": -0.4}, "agreement": "The slab's 3 methods with dispersion agree on the sign, and span 0.08 eV, or 21% of r²SCAN+rVV10's value. RPBE, without dispersion, has the opposite sign to r²SCAN+rVV10.", "zero_point_term_to_add_eV": {"r²SCAN+rVV10": -0.07}}, {"quantity": "reaction energy to the lowest product found", "definition": "The same equation's energy, to the lowest product of a separate search over sites and conformers, which a learned potential proposed and DFT relaxed. No path to that product was calculated. This case's series take this value. Its route or site, before it relaxed: NH₂ goes to the Al atom and H to the As atom. In it As4 is bonded to H74, Al7, Al16 and Al8; Al8 is bonded to N73, As5, As20 and As4; N73 is bonded to H75, H76 and Al8; H74 is bonded to As4.", "eV": {"r²SCAN+rVV10": -0.88, "HSE06-D3(BJ)": -0.83, "rev-vdW-DF2": -0.74, "RPBE": -0.31, "r²SCAN+rVV10 on a finer k-mesh": -0.88}, "agreement": "The slab's 3 methods with dispersion agree on the sign, and span 0.14 eV, or 16% of r²SCAN+rVV10's value. RPBE, without dispersion, has the same sign as r²SCAN+rVV10."}], "rate_constants": {"about": "log₁₀ of rates in s⁻¹ over one saddle at one site, by harmonic transition-state theory. Each takes its method's energies, and r²SCAN+rVV10's quantum vibrations of the atoms that the zero-point terms cover, with those under 50 cm⁻¹ raised to that. The spread is that of the methods with dispersion. It isn't the whole error, since tunnelling, other paths, anharmonic motion and the other atoms' entropy are left out. None is given where a barrier is too low for the theory, or from a molecule that the method binds by under 3kT. They haven't been checked against measurements, and aren't rates of growth or etching.", "tables": [{"of": "From the gas over the saddle. It's for a free site and an ideal gas at 1 Torr, and holds while adsorbed molecules mostly desorb again. None is given where they would mostly fill the site.", "rates": [{"celsius": 550, "log10_per_second": {"r²SCAN+rVV10": 2.7, "HSE06-D3(BJ)": 2.0, "rev-vdW-DF2": 2.2, "RPBE": -0.5}, "spread_in_decades": 0.7}, {"celsius": 700, "log10_per_second": {"r²SCAN+rVV10": 2.8, "HSE06-D3(BJ)": 2.2, "rev-vdW-DF2": 2.4, "RPBE": 0.1}, "spread_in_decades": 0.6}]}, {"of": "From the path's start over the saddle. The molecule can desorb instead, so this doesn't rank gases by how readily they react.", "rates": [{"celsius": 400, "log10_per_second": {"r²SCAN+rVV10": 0.6, "HSE06-D3(BJ)": -0.2, "rev-vdW-DF2": 1.4, "RPBE": 1.5}, "spread_in_decades": 1.6}, {"celsius": 550, "log10_per_second": {"r²SCAN+rVV10": 3.0, "HSE06-D3(BJ)": 2.3, "rev-vdW-DF2": 3.7, "RPBE": 3.7}, "spread_in_decades": 1.4}, {"celsius": 700, "log10_per_second": {"r²SCAN+rVV10": 4.6, "HSE06-D3(BJ)": 4.1, "rev-vdW-DF2": 5.2, "RPBE": 5.2}, "spread_in_decades": 1.1}]}, {"of": "Backwards from the path's end over the saddle.", "rates": [{"celsius": 400, "log10_per_second": {"r²SCAN+rVV10": 8.7, "HSE06-D3(BJ)": 8.2, "rev-vdW-DF2": 8.8, "RPBE": 8.9}, "spread_in_decades": 0.6}, {"celsius": 550, "log10_per_second": {"r²SCAN+rVV10": 9.4, "HSE06-D3(BJ)": 8.9, "rev-vdW-DF2": 9.4, "RPBE": 9.5}, "spread_in_decades": 0.5}, {"celsius": 700, "log10_per_second": {"r²SCAN+rVV10": 9.8, "HSE06-D3(BJ)": 9.4, "rev-vdW-DF2": 9.9, "RPBE": 9.9}, "spread_in_decades": 0.5}]}]}, "notes": ["HSE06-D3(BJ)'s exact exchange is on VASP's coarser grid (PRECFOCK = Fast). "], "states": {"about": "All of these are r²SCAN+rVV10's, unless a key names another method. An atom's number is its place in the cell, and a bonded neighbour is any atom within about 1.3 times the sum of the covalent radii, which at a saddle can be a mere contact. Energies count from the surface before the step, with any arriving gas far away. An imaginary wavenumber is from DFT's curvature along a direction that the optimiser's model gave, so its size is roughly a lower limit. Stiff vibrations are the harmonic ones above 1300 cm⁻¹, of the atoms around the reacting bonds alone. A slab's gap and edges are those of the whole thin slab at its k-points, surface states and underside included, so they aren't the material's own. Those points omit Γ, so they can overstate even the slab's gap, and serve only to compare states. Where a molecule has no bound empty level, its LUMO is a state of its box. The dipole is the whole cell's, and is positive where its positive end is on top. Bader's charges are from VASP's smooth valence density, in basins that critic2 found, and in tests lay up to 0.23 e from those of our DFT code (about 6% of Si's, and 10% of H's). ", "in_order": [{"state": "the surface before the step", "is": "a minimum", "bonded_neighbours_Å": {"As4": "Al7 2.41, Al8 2.41, Al16 2.46", "Al8": "As5 2.41, As4 2.41, As20 2.41"}, "bader_charges_e": {"As4": -1.83, "Al8": 1.87}, "gap_eV": {"r²SCAN+rVV10": 1.85, "HSE06-D3(BJ)": 2.2}, "band_edges_from_the_vacuum_eV": {"r²SCAN+rVV10": {"highest_filled": -5.81, "lowest_empty": -3.96}, "HSE06-D3(BJ)": {"highest_filled": -6.0, "lowest_empty": -3.8}}, "dipole_e_Å": 0.06}, {"state": "the arriving gas", "is": "a molecule of NH₃", "lengths_Å": {"N73–H74": 1.01}, "stiff_vibrations_per_cm": [1666, 1666, 3452, 3574, 3576], "bonded_neighbours_Å": {"N73": "H75 1.01, H76 1.01, H74 1.01", "H74": "N73 1.01"}, "bader_charges_e": {"N73": -1.25, "H74": 0.42}, "homo_lumo_gap_eV": {"r²SCAN+rVV10": 6.2, "HSE06-D3(BJ)": 6.75}}, {"state": "the path's start", "is": "a minimum", "energy_eV": -1.8, "lengths_Å": {"N73–Al8": 2.0, "H74–As4": 3.62, "N73–H74": 1.02}, "stiff_vibrations_per_cm": [1317, 1618, 1629, 3289, 3351, 3493], "bonded_neighbours_Å": {"As4": "Al7 2.40, Al16 2.44, Al8 2.45", "Al8": "N73 2.00, As20 2.44, As4 2.45, As5 2.45", "N73": "H74 1.02, H76 1.03, H75 1.03, Al8 2.00", "H74": "N73 1.02"}, "bader_charges_e": {"As4": -1.87, "Al8": 2.06, "N73": -1.45, "H74": 0.49, "sum over the atoms from the gas": -0.03}, "gap_eV": {"r²SCAN+rVV10": 1.88, "HSE06-D3(BJ)": 2.24}, "dipole_e_Å": 0.48}, {"state": "the saddle", "is": "a saddle", "energy_eV": 0.1, "lengths_Å": {"N73–Al8": 1.82, "H74–As4": 1.67, "N73–H74": 1.67}, "angles_deg": {"H74–N73–Al8": 67, "N73–H74–As4": 164}, "imaginary_wavenumber_per_cm": 496, "stiff_vibrations_per_cm": [1543, 3469, 3589], "bonded_neighbours_Å": {"As4": "H74 1.67, Al7 2.41, Al16 2.46, Al8 2.94", "Al8": "N73 1.82, H74 1.92, As5 2.40, As20 2.42, As4 2.94", "N73": "H76 1.01, H75 1.01, Al8 1.82", "H74": "As4 1.67, Al8 1.92"}, "bader_charges_e": {"As4": -1.33, "Al8": 2.11, "N73": -1.59, "H74": -0.04, "sum over the atoms from the gas": -0.7}, "gap_eV": {"r²SCAN+rVV10": 1.91, "HSE06-D3(BJ)": 2.27}, "dipole_e_Å": 0.22, "other_bonds_since_the_reactants": "As4–Al8 parted"}, {"state": "the path's end", "is": "a minimum", "energy_eV": -0.39, "lengths_Å": {"N73–Al8": 1.77, "H74–As4": 1.56, "N73–H74": 3.08}, "stiff_vibrations_per_cm": [1548, 1940, 3523, 3621], "bonded_neighbours_Å": {"As4": "H74 1.56, Al7 2.42, Al16 2.48, Al8 3.01", "Al8": "N73 1.77, H74 2.02, As5 2.41, As20 2.45, As4 3.01", "N73": "H76 1.01, H75 1.01, Al8 1.77", "H74": "As4 1.56, Al8 2.02"}, "bader_charges_e": {"As4": -0.96, "Al8": 2.15, "N73": -1.67, "H74": -0.38, "sum over the atoms from the gas": -1.15}, "gap_eV": {"r²SCAN+rVV10": 1.93, "HSE06-D3(BJ)": 2.3}, "dipole_e_Å": 0.16, "other_bonds_since_the_reactants": "Al8–H74 formed, and As4–Al8 parted"}]}, "structures": {"about": "Positions in Å of the reacting groups and the atoms that hold them, with the vacuum along +z. The slab is periodic in its plane, so two bonded atoms may be printed a cell apart. The minima and saddles are r²SCAN+rVV10's.", "the path's start": "As4 2.02 4.04 15.51; As5 6.00 4.04 15.51; Al7 0.01 5.16 14.84; Al8 4.01 5.42 15.11; Al16 2.01 2.81 13.40; As20 4.01 7.00 13.25; N73 4.00 6.74 16.61; H74 3.96 6.31 17.54; H75 3.20 7.39 16.54; H76 4.83 7.34 16.58", "the saddle": "As4 1.86 3.90 15.56; As5 6.00 3.95 15.51; Al7 -0.10 5.12 14.85; Al8 4.26 5.56 15.18; Al16 2.04 2.83 13.35; As20 4.00 7.00 13.25; N73 3.67 6.44 16.66; H74 2.59 5.31 16.09; H75 3.28 7.37 16.64; H76 3.90 6.17 17.61", "the path's end": "As4 1.94 4.04 15.41; As5 6.02 3.96 15.52; Al7 -0.12 5.16 14.82; Al8 4.42 5.75 15.35; Al16 1.96 2.74 13.31; As20 4.04 7.03 13.29; N73 4.11 6.68 16.82; H74 2.65 5.15 14.58; H75 3.60 7.55 16.85; H76 4.33 6.36 17.75"}, "run_times": ["relaxations with the learned potential PET-MAD and D3(BJ) (72 atoms): 24 s on 8 vCPUs (AMD EPYC).", "search for the step's paths with the learned potential PET-MAD and D3(BJ) (76 atoms): 1,009 s on 16 vCPUs (Intel Xeon).", "r²SCAN+rVV10 relaxation in VASP, with the learned potential PET-MAD choosing the steps, 4 runs (72 to 76 atoms): 401 to 1,040 s each on 32 vCPUs (AMD EPYC).", "r²SCAN+rVV10 single point in VASP, after a rough start in RPBE, 12 runs (72 to 76 atoms): 339 to 5,407 s each on 32 vCPUs (AMD EPYC, Intel Xeon).", "r²SCAN+rVV10 relaxation of a molecule in VASP, with the learned potential PET-MAD choosing the steps (4 atoms): 162 s on 8 vCPUs (AMD EPYC).", "r²SCAN+rVV10 single point of a molecule in VASP, after a rough start in RPBE, 2 runs (4 atoms): 35 to 117 s each on 8 vCPUs (AMD EPYC, Intel Xeon).", "r²SCAN+rVV10 search for saddles and their ends in VASP, with the learned potential PET-MAD choosing the steps (76 atoms): 2,623 s on 32 vCPUs (AMD EPYC).", "rev-vdW-DF2 single point of a molecule in VASP, after a rough start in RPBE (4 atoms): 45 s on 8 vCPUs (AMD EPYC).", "RPBE single point of a molecule in VASP, after a rough start in RPBE (4 atoms): 24 s on 8 vCPUs (AMD EPYC).", "HSE06-D3(BJ) single point of a molecule in VASP, after a rough start in RPBE (4 atoms): 23 s on 8 vCPUs (AMD EPYC).", "rev-vdW-DF2 single point in VASP, after a rough start in RPBE, 5 runs (72 to 76 atoms): 432 to 1,067 s each on 32 vCPUs (AMD EPYC).", "RPBE single point in VASP, after a rough start in RPBE, 5 runs (72 to 76 atoms): 415 to 578 s each on 32 vCPUs (AMD EPYC, Intel Xeon).", "HSE06-D3(BJ) single point in VASP, after a rough start in RPBE, 5 runs (72 to 76 atoms): 2,572 to 4,494 s each on 32 vCPUs (AMD EPYC).", "r²SCAN+rVV10 force constants by finite differences in VASP, 4 runs (72 to 76 atoms): 5,134 to 9,832 s each on 32 vCPUs (AMD EPYC, Intel Xeon).", "r²SCAN+rVV10 force constants by finite differences in VASP (4 atoms): 715 s on 8 vCPUs (AMD EPYC).", "search for the lowest product with the learned potential PET-MAD and D3(BJ) (76 atoms): 325 s on 16 vCPUs (AMD EPYC)."]}